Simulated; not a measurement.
{"formula": "Tl2TeS3", "space_group": "Pnma", "property": "band gap", "method": {"name": "HSE06, without phonons or spin–orbit coupling, but for the values that name the coupling", "program": "dft", "known_error": "In our tests on 150 semiconductors to which it gave 1 to 4 eV, HSE06 missed the measured gap by 0.3 eV on average, and was up to about 1 eV too narrow in ionic ones."}, "notes": ["HSE06's band edges were sought on its k-mesh, at points where the ground state's bands lie at or near their edges, and where its own levels pointed to a narrower gap. So a place that symmetry doesn't fix is usually taken from those bands, and is only rough.", "The change that spin–orbit coupling makes to the gap is from HSE06 made self-consistent with it.", "In our tests on 16 gaps under 4 eV, HSE06 with the coupling was 0.2 eV narrower than measured on average, and it can be 1 eV narrower in an ionic crystal.", "Coordinates of k are in the reciprocal axes of the conventional cell."], "structure": {"cell": {"a": 8.087, "b": 13.494, "c": 5.981}, "sites": [["Tl", "8d", 0.1772, 0.079, 0.1879], ["Te", "4c", 0.3887, 0.25, 0.7431], ["S", "4c", 0.4242, 0.25, 0.3477], ["S", "8d", 0.0567, 0.1096, 0.6685]], "relaxed_in": "r²SCAN+rVV10", "starting_structure": "a measured one from the Crystallography Open Database"}, "values": {"band_gap_eV": 1.71, "gap_type": "indirect", "valence_top_at": "Γ", "conduction_bottom_at": "near k = (0, 0, 0.38)", "least_direct_gap_eV": 1.9, "least_direct_gap_at": "near k = (0, 0, 0.19)", "band_gap_with_spin_orbit_eV": 1.6, "least_direct_gap_with_spin_orbit_eV": 1.7}, "measured": ["Measured: smallest direct gap 1.61 eV (UV/Vis/NIR absorption)."], "ground_state": {"method": "r²SCAN+rVV10", "program": "dft", "energy_above_hull_meV_per_atom": 0, "band_gap_eV": 1.36, "band_gap_with_spin_orbit_eV": 1.26, "magnetic_order": "none"}, "run_times": {"this_property": ["HSE06 single point with band energies (24 atoms, 16 k-points, bands at 5 k-points): 41 s on 32 vCPUs (AMD EPYC).", "HSE06 single point with band energies (24 atoms, 8 k-points, bands at 2 k-points): 32 s on 16 vCPUs (AMD EPYC).", "HSE06+SOC single point with band energies (24 atoms, 8 k-points, bands at 2 k-points): 2.7 min on 32 vCPUs (AMD EPYC).", "Together these used 1.9 vCPU-hours."]}}